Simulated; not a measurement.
{"formula": "SrYAgF6", "space_group": "P-31c", "property": "band gap under pressure", "method": {"name": "r²SCAN, from cells of slightly less and more volume with the shape and atoms relaxed, at 0 K", "program": "dft", "known_error": "In our tests of r²SCAN on nine mostly stiff crystals without moments, the gap's dE/d ln V was on average 1.0 eV from the measured one and its dE/dP 7 meV per GPa, though a soft crystal's error per GPa can be many times that."}, "notes": ["The remaining notes are on the crystal's structure and ground state.", "r²SCAN puts Cu's and Ag's filled d levels too high, so such a compound's gap is typically 1 to 2 eV too narrow, and can close."], "caution": "Some of these results are doubtful; see the notes after them.", "structure": {"cell": {"a": 5.956, "c": 10.329}, "sites": [["Ag", "2c", "1/3", "2/3", 0.25], ["Sr", "2b", 0, 0, 0], ["Y", "2d", "2/3", "1/3", 0.25], ["F", "12i", 0.0369, 0.3537, 0.6333]], "relaxed_in": "r²SCAN", "starting_structure": "a calculated one from the Alexandria database"}, "values": {"gap_slope_with_pressure_meV_per_GPa": -19.0, "gap_slope_with_log_volume_eV": 0.93, "least_direct_gap_slope_with_log_volume_eV": 0.93, "hydrostatic_bulk_modulus_GPa": 48.8}, "ground_state": {"method": "r²SCAN", "program": "dft", "energy_above_hull_meV_per_atom": 129, "band_gap_eV": 3.65, "magnetic_order": "none"}, "notes_on_the_results": {"notes": ["With 2% less and more volume (steps of 0.02 in ln V), and the shape and atoms relaxed, the pressure changes by +0.98 and −0.97 GPa, which is a bulk modulus of 48.8 GPa. Each 1% of volume changes a by 0.03% and c by 0.93%.", "The r²SCAN gap changes by −19 meV when squeezed and by +18 meV when stretched, so dE/d ln V is 0.93 eV and dE/dP is −19.0 meV per GPa.", "The gap stays direct, so the least direct gap has nearly the same slope.", "A slope of under 1 eV in the volume is within the method's error, so even its sign is unsure."]}, "run_times": {"this_property": ["r²SCAN relaxation in a fixed cell, 7 runs (18 atoms, 150 k-points): from 8 s (1 step) to 17 s (4 steps) on 16 vCPUs (AMD EPYC), summing to 90 s.", "r²SCAN single point with band energies, 3 runs (18 atoms, 48 k-points, bands at 30 k-points): 18 to 22 s each on 4 vCPUs (AMD EPYC), summing to 60 s.", "Together these used 28 vCPU-minutes."]}}